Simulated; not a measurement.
{"formula": "SrCuInSe3", "space_group": "P2_1/m", "property": "band gap", "method": {"name": "HSE06, without phonons or spin–orbit coupling, but for the values that name the coupling", "program": "dft", "known_error": "In our tests on 80 compounds of Cu or Ag, HSE06 missed the measured gap by 0.35 eV on average, and was usually too narrow."}, "structure": {"cell": {"a": 8.383, "b": 4.06, "c": 8.783, "beta": 103.79}, "sites": [["Sr", "2e", 0.1845, 0.25, 0.2462], ["Cu", "2e", 0.065, 0.25, 0.574], ["In", "2e", 0.6677, 0.25, 0.153], ["Se", "2e", 0.1084, 0.25, 0.8641], ["Se", "2e", 0.5625, 0.25, 0.8388], ["Se", "2e", 0.7683, 0.25, 0.4693]], "relaxed_in": "r²SCAN+rVV10", "starting_structure": "a calculated one from the Open Quantum Materials Database"}, "values": {"band_gap_eV": 1.16, "gap_type": "direct", "valence_top_at": "Γ", "conduction_bottom_at": "Γ", "least_direct_gap_eV": 1.16, "band_gap_with_spin_orbit_eV": 1.16}, "ground_state": {"method": "r²SCAN+rVV10", "program": "dft", "energy_above_hull_meV_per_atom": 44, "band_gap_eV": 0.58, "magnetic_order": "none"}, "notes_on_the_results": {"notes": ["Spin–orbit coupling doesn't change the gap in r²SCAN on this structure, and so is taken not to change HSE06's."]}, "run_times": {"this_property": ["HSE06 single point with band energies (12 atoms, 48 k-points, bands at 4 k-points): 31 s on 16 vCPUs (AMD EPYC).", "r²SCAN single point, 2 runs (12 atoms): 9 s (36 k-points) and 22 s (144 k-points) on 4 vCPUs (AMD EPYC).", "r²SCAN single point with band energies (12 atoms, 80 k-points, bands at 154 k-points): 24 s on 16 vCPUs (AMD EPYC).", "r²SCAN single point with band energies (12 atoms, 80 k-points, bands at 22 k-points): 17 s on 4 vCPUs (AMD EPYC).", "r²SCAN+SOC single point with band energies (12 atoms, 48 k-points, with a search for the band edges over many further k-points): 22 s on 16 vCPUs (AMD EPYC).", "Together these used 24 vCPU-minutes.", "Of these, the runs added for a study of the band edges with spin–orbit coupling (methods run: r²SCAN, r²SCAN+SOC) used 15 vCPU-minutes.", "A calculation may also rest on runs that weren't added for it."]}}